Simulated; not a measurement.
{"formula": "LaYIn3", "space_group": "Cmcm", "property": "magnetic moments under pressure", "method": {"name": "r²SCAN, from cells of slightly less and more volume with the shape and atoms relaxed, at 0 K", "program": "dft", "known_error": "In our tests of r²SCAN on three strongly magnetic metals, the net moment's fall with pressure was within 12% of the measured one in two of them, but three times too small in YFe₂, and in 29 crystals whose d ln m/d ln V was 1 or more, another meta-GGA found no magnetic order in half, and typically differed by a factor of two in the rest."}, "caution": "The crystal's structure or ground state is in some doubt; see the notes after the results.", "values": {"log_moment_slope_with_log_volume": -1.24, "hydrostatic_bulk_modulus_GPa": 51.6}, "structure": {"cell": {"a": 3.95, "b": 29.36, "c": 4.841}, "sites": [["La", "4c", 0, 0.0748, 0.25], ["Y", "4c", 0, 0.7888, 0.25], ["In", "4c", 0, 0.3768, 0.25], ["In", "4c", 0, 0.475, 0.25], ["In", "4c", 0, 0.6801, 0.25]], "relaxed_in": "r²SCAN", "starting_structure": "a calculated one from the Alexandria database"}, "ground_state": {"method": "r²SCAN", "program": "dft", "energy_above_hull_meV_per_atom": 30, "magnetic_order": "ferromagnetic", "kind_of_order_is_decided_in_this_method": false}, "notes_on_the_results": {"notes": ["With 2% less and more volume (steps of 0.02 in ln V), and the shape and atoms relaxed, in the same magnetic order, the pressure changes by +1.09 and −0.97 GPa, which is a bulk modulus of 51.6 GPa. Each 1% of volume changes a by 0.82%, b by 0.11% and c by 0.06%.", "The integral of the spin density's size, which is 0.09 μB per atom, changes by +2.56% when squeezed and by −2.39% when stretched, so d ln m/d ln V is −1.24. The net moment changes by +0.014 and −0.013 μB per formula unit.", "The remaining notes are on the crystal's structure and ground state.", "The magnetic order is undecided, since the lowest states are too close to rank with confidence. DFT often gives a metal weak moments that the real one lacks, so this one's may not be real."]}, "run_times": {"this_property": ["r²SCAN relaxation in a fixed cell, 8 runs (10 atoms, 450 k-points, spin-polarised): from 49 s (1 step) to 96 s (3 steps) on 16 vCPUs (Intel Xeon), summing to 9.6 min."]}}